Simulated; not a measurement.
{"formula": "ScAu7Zn5", "space_group": "Imm2", "property": "Mössbauer parameters", "of": {"nucleus": "197Au"}, "method": {"name": "r²SCAN", "program": "dft", "known_error": "Those of linear gold(I) were 11 to 38% too small, and those of square-planar gold(III) up to 1.9 mm/s off, most of all where the measured one is near zero."}, "notes": ["Spin–orbit coupling is left out, which can move the gradients at and beside Au. In our tests it moved some heavy elements' by next to nothing, and Bi's in Bi₂Se₃ by over half.", "The line was fitted to shifts from −1.47 to +2.45 mm/s, so one outside that range may be further off."], "caution": "Some of these results are doubtful; see the notes after them.", "values": {"sites": {"Au1": {"isomer_shift_mm_per_s": null, "quadrupole_splitting_mm_per_s": 1.18, "Vzz_1e21_V_per_m2": 11.1, "asymmetry": 0.12, "Vzz_axis": "along c (along its bonds to Au and Sc)"}, "Au2": {"isomer_shift_mm_per_s": null, "quadrupole_splitting_mm_per_s": -1.56, "Vzz_1e21_V_per_m2": -13.7, "asymmetry": 0.68, "Vzz_axis": "along a"}, "Au3": {"isomer_shift_mm_per_s": null, "quadrupole_splitting_mm_per_s": 0.41, "Vzz_1e21_V_per_m2": 3.7, "asymmetry": 0.49, "Vzz_axis": "along a"}, "Au4": {"isomer_shift_mm_per_s": null, "quadrupole_splitting_mm_per_s": -1.29, "Vzz_1e21_V_per_m2": -11.1, "asymmetry": 0.77, "Vzz_axis": "at 30° to its shortest bond (to Zn)"}, "Au5": {"isomer_shift_mm_per_s": null, "quadrupole_splitting_mm_per_s": -0.98, "Vzz_1e21_V_per_m2": -9.25, "asymmetry": 0.14, "Vzz_axis": "at 30° to its shortest bond (to Zn)"}}}, "structure": {"cell": {"a": 5.265, "b": 9.203, "c": 8.988}, "sites": [["Sc", "2a", 0, 0, 0], ["Au", "2a", 0, 0, 0.3258], ["Au", "2a", 0, 0, 0.6627], ["Au", "2b", 0, 0.5, 0.2656], ["Au", "4d", 0, 0.324, 0.5187], ["Au", "4d", 0, 0.3236, 0.0031], ["Zn", "2b", 0, 0.5, 0.755], ["Zn", "8e", 0.2509, 0.2493, 0.7606]], "relaxed_in": "r²SCAN", "starting_structure": "a calculated one from the Alexandria database"}, "ground_state": {"method": "r²SCAN", "program": "dft", "energy_above_hull_meV_per_atom": 57, "magnetic_order": "none"}, "notes_on_the_results": {"notes": ["The parameters are for atoms at rest. Velocities are for the γ ray of 77.3 keV. The splitting has the sign of eQVzz, for the ground level's tabulated quadrupole moment Q of +547 mb (Stone, IAEA, INDC(NDS)-0833, 2021). A site's number counts its element's sites in the structure's order.", "At Au1 the isomer shift comes out as +3.83 mm/s.", "At Au2 the isomer shift comes out as +1.72 mm/s.", "At Au3 the isomer shift comes out as +1.51 mm/s.", "At Au3, a coarser mesh of k-points changes the quadrupole splitting by 0.03 mm/s.", "At Au4 the isomer shift comes out as +2.45 mm/s.", "At Au5 the isomer shift comes out as +2.18 mm/s.", "By Löwdin's projections in the DFT code, Au1's d orbitals hold 9.77 electrons, and dxy + dx²−y² − (dxz + dyz)/2 − dz² is +0.01, with z along the axis of Vzz; Au2's d orbitals hold 9.78 electrons, and dxy + dx²−y² − (dxz + dyz)/2 − dz² is 0.00, with z along the axis of Vzz; Au4's d orbitals hold 9.75 electrons, and dxy + dx²−y² − (dxz + dyz)/2 − dz² is +0.02, with z along the axis of Vzz. These counts move charge from anions to cations, so they compare only between sites with like neighbours, and to about 0.03 electron. A positive imbalance makes Vzz more positive, but uneven p orbitals, which aren't counted, often outweigh it.", "The isomer shift is against a source in Pt, from the density at the nucleus by a straight line that is fitted to the measured shifts of 12 sites. It misses those by nearly a fifth of their range, so the shift isn't given as a value."]}, "run_times": {"this_property": ["r²SCAN single point with electric field gradients (13 atoms, 864 k-points): 2.0 min on 4 vCPUs (Intel Xeon).", "r²SCAN single point with electric field gradients on a coarser k-mesh as a check (13 atoms, 500 k-points): 54 s on 4 vCPUs (Intel Xeon).", "r²SCAN single point (13 atoms, 500 k-points): 43 s on 16 vCPUs (Intel Xeon).", "Together these used 23 vCPU-minutes."]}}